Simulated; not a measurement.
{"formula": "Ca4Al2Si2O11", "space_group": "C2", "property": "lattice thermal conductivity", "of": {"temperature_K": 300}, "method": {"name": "the phonons' Boltzmann equation with three-phonon, four-phonon and isotope scattering, and wave-like tunnelling between branches, on forces from r²SCAN", "program": "The DFT code, phono3py 4.13 and FourPhonon 1.3, with our own scripts for the force constants", "known_error": "In our test of r²SCAN near 300 K on 44 crystals that are bonded in three dimensions, it lay typically 13% above single crystals' measured values and 50% above polycrystals', and one in ten was off by a factor of 2."}, "notes": ["The crystal is taken as perfectly ordered, and any mixing of its elements on one kind of site, as in a solid solution, would usually lower the conductivity, and greatly if their masses differ widely.", "The conductivity is a mean over directions, for the perfect lattice as it is at 0 K, whether or not that survives to this temperature.", "The force constants were fitted to the forces in 142 randomly displaced supercells, with Born charges found by perturbation theory with r²SCAN.", "The strongest bonds set the cubic forces' share, which says little of a loosely held atom.", "The carriers' medians are weighted by the heat that each mode carries, and that of the free path needn't be the product of the other two. These medians follow whichever modes still carry the heat, so more scattering can raise them.", "Branches are counted from the lowest at each wavevector.", "The phonons' mesh has 350 wavevectors, and a listed mode's share of the heat is that of all its equivalent wavevectors together. The modes nearest Γ also stand for the longer waves that the mesh misses, so their shares, and those of the lowest frequencies, depend on the mesh.", "Tunnelling between branches is in the conductivity, and is left out of the shares of the heat and of the medians.", "The grains' walls are taken to scatter every phonon. The values by axis within one grain have the bulk crystal's tunnelling.", "An element's sites are numbered in the order in which the structure lists them.", "Wavevectors q are in the reciprocal axes of the conventional cell.", "The remaining notes are on the crystal's structure and ground state.", "The gap in r²SCAN is typically 20 to 30% too narrow, by our tests."], "structure": {"cell": {"a": 9.146, "b": 5.206, "c": 9.125, "beta": 109.52}, "sites": [["Ca", "2a", 0, 0, 0], ["Ca", "2b", 0, 0.5685, 0.5], ["Ca", "4c", 0.2382, 0.5061, 0.2215], ["Al", "4c", 0.1277, 0.507, 0.8793], ["Si", "4c", 0.1095, 0.0157, 0.3389], ["O", "2a", 0, 0.5334, 0], ["O", "4c", 0.0163, 0.7931, 0.7535], ["O", "4c", 0.0203, 0.2893, 0.2812], ["O", "4c", 0.1662, 0.9541, 0.5193], ["O", "4c", 0.2249, 0.2251, 0.9906], ["O", "4c", 0.2483, 0.9957, 0.2622]], "relaxed_in": "r²SCAN", "starting_structure": "a calculated one from the Materials Cloud three-dimensional crystals database, as copied in the data set Massive Atomic Diversity"}, "values": {"conductivity_W_per_m_K": 3.5, "conductivity_by_axis_W_per_m_K": {"a": 3.8, "b": 3.2, "c": 3.6}, "principal_conductivities_W_per_m_K": [3.2, 3.4, 3.9], "isotopically_pure_conductivity_W_per_m_K": 3.5, "conductivity_in_100_nm_grains_W_per_m_K": 3.0, "conductivity_by_axis_within_one_100_nm_grain_W_per_m_K": {"a": 3.3, "b": 2.8, "c": 3.0}, "frequency_below_which_heat_is_carried_in_100_nm_grains_cm-1": {"50%": 108, "90%": 404}, "percent_of_heat_by_the_lowest_three_branches_in_100_nm_grains": 53, "lattice_thermal_diffusivity_mm2_per_s": 1.3, "isochoric_heat_capacity_MJ_per_m3_K": 2.73, "heat_carriers": {"median_free_path_nm": 9.5, "median_speed_km_per_s": 3.8, "median_lifetime_ps": 2.2, "percent_of_heat_capacity_that_carries_half_the_heat": 0.71}, "frequency_below_which_heat_is_carried_cm-1": {"50%": 88, "90%": 369}, "percent_of_heat_by_frequency_cm-1": {"0 to 50": 17, "50 to 100": 38, "100 to 150": 16, "150 to 200": 5, "200 to 250": 6, "250 to 300": 5, "300 to 350": 3, "350 to 400": 2, "400 to 450": 2, "450 to 500": 2, "over 500": 5}, "percent_of_heat_by_branch": {"1": 21, "2": 24, "3": 16, "4": 5, "5": 2, "6": 2, "7 to 57": 30}, "modes_that_carry_the_most_heat": [{"branch": 3, "at": "q = (0, 0, 1/5)", "equivalent_wavevectors": 2, "frequency_cm-1": 75, "speed_km_per_s": 9.4, "lifetime_ps": 7.0, "percent_of_heat": 4.5}, {"branch": 2, "at": "q = (0, 1/7, 0)", "equivalent_wavevectors": 2, "frequency_cm-1": 48, "speed_km_per_s": 4.9, "lifetime_ps": 14, "percent_of_heat": 3.2}, {"branch": 2, "at": "q = (1/5, 0, 0)", "equivalent_wavevectors": 2, "frequency_cm-1": 38, "speed_km_per_s": 5.0, "lifetime_ps": 17, "percent_of_heat": 3.0}, {"branch": 1, "at": "q = (1/5, 0, −1/5)", "equivalent_wavevectors": 2, "frequency_cm-1": 47, "speed_km_per_s": 5.0, "lifetime_ps": 14, "percent_of_heat": 2.8}, {"branch": 1, "at": "q = (1/5, 0, 0)", "equivalent_wavevectors": 2, "frequency_cm-1": 35, "speed_km_per_s": 4.3, "lifetime_ps": 18, "percent_of_heat": 2.4}, {"branch": 3, "at": "q = (1/5, 0, −1/5)", "equivalent_wavevectors": 2, "frequency_cm-1": 71, "speed_km_per_s": 7.7, "lifetime_ps": 5.1, "percent_of_heat": 2.3}, {"branch": 3, "at": "q = (1/5, 0, 0)", "equivalent_wavevectors": 2, "frequency_cm-1": 65, "speed_km_per_s": 7.8, "lifetime_ps": 5.2, "percent_of_heat": 2.3}, {"branch": 1, "at": "q = (0, 1/7, 1/5)", "equivalent_wavevectors": 4, "frequency_cm-1": 55, "speed_km_per_s": 4.7, "lifetime_ps": 6.3, "percent_of_heat": 2.0}], "heat_capacity_weighted_anharmonic_linewidth_percent_of_frequency": 2.9, "cubic_forces_at_classical_thermal_displacements_percent_of_harmonic": 13, "four_phonon_percent_of_heat_carrying_phonons_scattering": 13, "tunnelling_percent_of_conductivity": 26}, "ground_state": {"method": "r²SCAN", "program": "dft", "energy_above_hull_meV_per_atom": 34, "magnetic_order": "none"}, "notes_on_the_results": {"notes": ["The direction of the lowest principal value lies along b.", "The conductivity would be 13% higher without four-phonon scattering, and unchanged in the relaxation-time approximation.", "Our own correction for the longest sound waves, which phono3py's mesh samples poorly, gives 12% of the conductivity.", "Tunnelling isn't calculated again for the mean values without four-phonon scattering, with one isotope of each element and in grains, but is held at 0.90 W/(m K).", "By the fitted force constants, the lowest optical mode at Γ is 91 cm⁻¹, with 62% of its kinetic energy on O (21% on O6 and 13% on O4) and 34% on Ca (22% on Ca2); and the lowest mode of the waves that double the cell, at q = (1/2, 1/2, 0), is 54 cm⁻¹, with 65% of its kinetic energy on O (19% on O6 and 13% on O5) and 28% on Ca (12% on Ca1).", "A separate calculation of its harmonic spectrum, by frozen waves, found no imaginary mode at its own wavevectors."]}, "run_times": {"this_property": ["Drawing of randomly displaced supercells: 3 s on 4 vCPUs (AMD EPYC).", "r²SCAN single point, 128 runs: from 7 s (57 atoms, 2×2×2 k-mesh) to 20 s (95 atoms, 6 k-points) on 16 vCPUs (AMD EPYC), summing to 28 min.", "r²SCAN single point, 18 runs (57 atoms, 6 k-points): 18 to 22 s each on 4 vCPUs (AMD EPYC), summing to 6.1 min.", "r²SCAN DFPT permittivity and Born charges with their ground state (19 atoms, 64 k-points, further k-points of its own for the field's response): 18 s on 16 vCPUs (AMD EPYC).", "phono3py and FourPhonon, phonon Boltzmann transport with three-phonon scattering and randomly sampled four-phonon processes, after a fit of force constants to given forces (19 atoms, 350 three-phonon q-points): 12 min on 16 vCPUs (Intel Xeon).", "Together these used 11 vCPU-hours."]}}